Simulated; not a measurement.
{"film": "amorphous In–Ga–Zn oxide (In:Ga:Zn = 1:4:1)", "defect": "an oxygen vacancy", "series": "Oxygen vacancies in amorphous In–Ga–Zn oxide (In:Ga:Zn = 1:4:1), from site to site", "method": "Plane-wave PAW DFT in our DFT code, at the one k-point (¼, ¼, ¼) and at the film's own fixed lattice. r²SCAN found the structures, with the middle of a smooth cutoff at 330 eV in the searches and then at 540 eV. HSE06, DD-PBE0 and HISS are single points at those structures, at 510 eV. DD-PBE0 has 1/ε∞ = 0.294 of exact exchange, by the film's calculated ε∞, and HISS is a double range-separated hybrid. An even number of electrons was relaxed without spin, and then tested for a lower magnetic state in r²SCAN, but in the hybrids only at saddles with a narrow gap. \"HSE06, relaxed\" is no single point, but has each structure converged again in HSE06. At each charge DFT relaxed starting structures about the site, and for a full shell that stayed there a learned potential proposed more. The lowest form at the site was taken, which needn't be the lowest in the cell. Where hops were searched, it then settled, step by step, into any lower minimum that it reaches with its electrons kept, either over less than 0.2 eV or, if that minimum is no hop away, by a way no higher than its lowest hop. Values are for the settled form unless they say otherwise. A vacancy lies at that O site of the perfect film which is left over when all O are matched to those by the least movement, so it can move while trapped electrons stay on some of the same metals. An ionised one often settles at another site, and its main level then includes that move. Annealing, which wasn't done, would let an ionised one find lower sites and the glass close up further about it, and so raise its levels. A formation energy has the Fermi level at the conduction edge, counts O from ½O₂ and H from ½H₂ at rest, and has Kumagai and Oba's correction for a charge's images. A level (q/q′) is the Fermi level at which those charges tie. Levels are counted from the same method's conduction edge in the perfect cell, with its atoms at rest, so a negative one is in the gap and a positive one in the band. That edge is at Γ, from a 2×2×2 mesh. Electrons that spread over more than a quarter of the atoms are the band's, and give no value. Atoms' shares and charges, lengths and harmonic wavenumbers are r²SCAN's. A free energy adds the ideal gas and three modes for each atom that comes or goes, and no other change in the film's vibrations or edges. To see whether the glass itself had relaxed, each full shell's form was undone, with any missing O put back in the best of up to 25 holes. A form one hop away wasn't, and may include such a gain. It's the end of one of the lowest few hops, and others may end lower. In, Ga and Zn count as bonded to O within 2.65, 2.35 and 2.5 Å, and to H within 2.45, 2.2 and 2.25. A bond to O is broken or made if it passes that by 0.15 Å on both sides. Coordinates are in Å from the O, the vacant site, the H or the middle of two H.", "film's_making": "The film is modelled by 8 cubic, periodic and stoichiometric cells of 174 atoms, with no surface and no hydrogen of their own. A learned potential cooled each from a melt, at 10 K/ps from 1,900 to 700 K, at no pressure. r²SCAN relaxed the cells to zero pressure, though a cube keeps a shear stress of about 1 GPa, and aged them: it put a vacancy (neutral, and +2) or a proton at each O, or a hydride beside each metal atom, relaxed, undid that and relaxed again, and kept any form that was over 0.04 eV lower with no O–O or metal–metal bond. A wider search can still find lower ones. A sputtered or ALD film isn't made so, and its structure may differ.", "known_errors": "At 34 sites r²SCAN's search was repeated with twice the effort and another seed. Of their 60 forms, 49 kept their energy within 0.05 eV. Seven came out lower, by up to 0.4 eV (about 30% of r²SCAN's gap), and four higher, by up to 0.75. Forms in five compositions were relaxed again in cells eight times as large, in r²SCAN at the lower cutoff and with no new search. Some bare vacancies then gave their electrons to the band, and fell by 0.4 to 1.5 eV (30% of r²SCAN's gap or more), so the small cell can hold forms that a film wouldn't. They were all three neutral ones whose filled level lay within 0.3 eV of the conduction edge, three of 13 from there to 0.7, and seven of nine at +1 within 0.6, but none of 13 deeper forms. With electrons kept at the defect, 39 levels moved by 0.05 eV (root mean square; 4% of that gap), and 81 formation energies by 0.06, but 20 others, in which more than five atoms move over 0.5 Å, by 0.18 (15%). At the same structures, 16 r²SCAN levels differed in VASP by 0.04 eV, and 40 formation energies by 0.07 (root mean squares; 3 and 5% of the gap). From each method's conduction edge, 29 levels lay on average 0.57 eV higher in r²SCAN than in the RPA with G₀W₀'s edge, and 0.40 higher in HSE06 (19 and 14% of G₀W₀'s gap). DD-PBE0's and HISS's differed from the RPA's by 2 and 5% of it (root mean squares), though their gaps are 17% wider. Where the ionised vacancy barely stays at its site, how far it settles depends on the search. ", "lab_check": "We found no measured thermodynamic level or formation energy of this defect in an amorphous film, so those and their trends with composition are unchecked. In crystalline ZnO, each method makes the vacancy deep, with no stable +1 charge, as is observed. Its filled level's depth there was 32% (1.0 eV) less than its absorption peak's energy in HSE06, which misses our bar of 0.8 eV, and 9 to 11% less in DD-PBE0 and HISS. With no bar set, 53 neutral vacancies' filled levels in amorphous InGaZnO₄ were compared with the mean optical depths of states in two sorts of transistor, which were put down to vacancies only by comparison with DFT. On average HSE06's were 17 and 31% too shallow, DD-PBE0's 36 and 13% too deep, and HISS's within 15%. HSE06's gap of amorphous InGaZnO₄ is 21% under measured ones, and DD-PBE0's and HISS's are 8 to 9% over.", "cell": {"atoms": "In12 Ga48 Zn12 O102", "side_Å": 12.8, "film's_density_g/cm³": 5.53}, "site": "cell 8, site 73 (InGa2), an O that was chosen at random, apart from its cell's others", "that_O_in_the_perfect_film": {"its_metals_(and_how_many_O_each_has)": "Ga at 1.81 Å (4 O), Ga at 1.91 Å (5 O), In at 2.12 Å (4 O)", "Bader_charge_e": -1.31, "electron's_potential_energy_over_the_mean_at_O_eV": 0.18, "atoms_within_3.5_Å_xyz": "O 0.00 0.00 0.00; Ga -1.71 -0.27 0.53; Ga 1.32 1.00 0.96; In 1.13 -0.48 -1.73; O 1.52 2.00 -0.73; O 2.52 -0.43 0.66; O 0.73 0.54 2.65; O -2.70 0.46 -0.86; O -2.11 -2.05 0.09; O -0.71 -0.93 -2.73; O -2.11 0.99 1.85; Ga -1.91 0.43 -2.58; Zn 1.84 -2.06 1.77; O 0.16 -2.96 1.70; O 2.10 -2.32 -1.53"}, "cell's_gap_eV": {"r²SCAN": 1.56, "HSE06": 2.76, "DD-PBE0": 3.91, "HISS": 3.7, "HSE06, relaxed": 2.81}, "calculated_static_permittivity_in_the_correction": 11.9, "charges": [{"charge": "+2", "starting_structures": "28", "film's_change": {"furthest_move": "O by 1.30 Å", "move_over_0.5_Å": "4 O, 2 Ga and 1 Zn", "bonds_broken": "1 In–O, 2 Ga–O and 1 Zn–O", "bonds_made": "3 Ga–O"}, "atoms_within_3.5_Å_xyz": "O 0.43 1.34 -0.54; Ga 1.39 1.19 0.99; In 1.32 -0.41 -1.60; O 2.48 -0.17 0.32; Ga -2.44 -0.32 0.96; O -0.57 -0.91 -2.42; O 0.79 0.63 2.59; O -2.67 0.52 -0.71; O -1.92 1.26 1.78; Ga -1.80 0.42 -2.37; O -2.28 -2.06 0.18; O 0.03 -2.99 1.67", "formation_energy_eV": {"r²SCAN": 3.03, "HSE06": 3.2, "DD-PBE0": 4.16, "HISS": 4.1, "HSE06, relaxed": 3.27}, "of_which_the_images'_correction_in_r²SCAN_eV": 0.42}, {"charge": "+1", "starting_structures": "6, of which 5 gave electrons to the conduction band", "trapped_electrons": {"of_the_highest_filled_level": "Ga with 3 O has 38% (and gains 0.55 e), Ga with 4 O has 8% (and gains 0.14 e)", "closest_of_those_metals": "Ga–Ga at 3.30 Å, against 3.31 in the perfect film"}, "film's_change": {"furthest_move": "In by 1.04 Å", "move_over_0.5_Å": "1 In and 1 Zn", "bonds_made": "1 In–O"}, "trapped_electrons'_Kohn–Sham_level_eV": {"r²SCAN": -0.98, "HSE06": -1.55, "DD-PBE0": -2.56, "HISS": -2.17, "HSE06, relaxed": -1.55}, "formation_energy_eV": {"r²SCAN": 4.67, "HSE06": 4.75, "DD-PBE0": 5.3, "HISS": 5.53, "HSE06, relaxed": 4.78}, "of_which_the_images'_correction_in_r²SCAN_eV": 0.11}, {"charge": "0", "starting_structures": "31, of which 8 gave electrons to the conduction band", "trapped_electrons": {"of_the_highest_filled_level": "Ga with 3 O has 26% (and gains 0.83 e), In with 5 O has 10% (and gains 0.30 e)", "closest_of_those_metals": "Ga–In at 3.01 Å, against 3.64 in the perfect film"}, "film's_change": {"furthest_move": "Ga by 0.50 Å"}, "atoms_within_3.5_Å_xyz": "Ga -1.31 -0.18 0.26; In 1.06 -0.45 -1.57; Ga 1.36 1.06 1.04; O 1.42 1.96 -0.64; O 2.44 -0.42 0.57; O -1.94 0.96 1.71; O 0.76 0.45 2.64; O -2.58 0.50 -0.95; O -2.06 -1.97 0.08; O -0.69 -0.92 -2.78; Zn 1.82 -2.09 1.80; Ga -1.89 0.45 -2.73; O 0.12 -2.94 1.71; O 2.09 -2.30 -1.52", "trapped_electrons'_Kohn–Sham_level_eV": {"r²SCAN": -1.28, "HSE06": -1.94, "DD-PBE0": -2.94, "HISS": -2.53, "HSE06, relaxed": -1.97}, "formation_energy_eV": {"r²SCAN": 4.12, "HSE06": 3.93, "DD-PBE0": 4.04, "HISS": 4.42, "HSE06, relaxed": 3.94}, "a_lower_form_one_hop_away": {"hop": "the vacancy moves", "barrier_in_r²SCAN_eV": 1.57, "formation_energy_eV": {"r²SCAN": 3.97, "HSE06": 3.83, "DD-PBE0": 3.92, "HISS": 4.27, "HSE06, relaxed": 3.83}}}], "level_(+2/0)_from_the_conduction_edge_eV": {"r²SCAN": 0.54, "HSE06": 0.36, "DD-PBE0": -0.06, "HISS": 0.16, "HSE06, relaxed": 0.34}, "that_level_with_the_lower_forms_one_hop_away_eV": {"r²SCAN": 0.47, "HSE06": 0.31, "DD-PBE0": -0.12, "HISS": 0.08, "HSE06, relaxed": 0.28}, "stable_charge_at_the_conduction_edge,_before_any_hop": {"r²SCAN": "+2", "HSE06": "+2", "DD-PBE0": "0", "HISS": "+2", "HSE06, relaxed": "+2"}, "those_methods_agree_on_it": false, "levels_with_every_charge_at_the_chosen_site_eV": {"(+2/+1)": {"r²SCAN": 1.63, "HSE06": 1.55, "DD-PBE0": 1.14, "HISS": 1.44, "HSE06, relaxed": 1.51}, "(+1/0)": {"r²SCAN": -0.55, "HSE06": -0.82, "DD-PBE0": -1.26, "HISS": -1.11, "HSE06, relaxed": -0.84}}, "correlation_energy_U_there,_the_second_electron's_level_less_the_first's_eV": {"r²SCAN": -2.18, "HSE06": -2.37, "DD-PBE0": -2.4, "HISS": -2.55, "HSE06, relaxed": -2.35}, "notes": ["At charge 0, r²SCAN's search found a way under 0.2 eV high on which it gives electrons to the conduction band."], "note_on_the_runs": "A run of rough relaxations has up to four, with the time of all and the steps of the longest.", "run_times": ["rough r²SCAN relaxations of a search, in our DFT code, 24 runs (173 to 174 atoms): 40 to 554 s each on 8 vCPUs (AMD EPYC, Intel Xeon).", "relaxations with a learned potential, and not DFT, 2 runs (173 atoms): 3 to 7 s each on one shared H100.", "rough r²SCAN relaxations of a search, in our DFT code, 13 runs (173 to 174 atoms): 153 to 1,237 s each on 4 vCPUs (AMD EPYC, Intel Xeon).", "r²SCAN relaxation and single point, in our DFT code, 5 runs (173 to 174 atoms): 142 to 337 s each on 8 vCPUs (AMD EPYC).", "single points in HSE06, DD-PBE0, HISS, with the search for lower states, in our DFT code, 4 runs (173 to 174 atoms): 47 to 100 s each on one H100.", "HSE06 relaxation and single point, in our DFT code, 4 runs (173 to 174 atoms): 22 to 45 s each on one H100.", "the molecule O₂ in each method, in our DFT code (2 atoms): 68 s on one H200.", "r²SCAN force constants by finite differences, in our DFT code (174 atoms): 360 s on 8 vCPUs (Intel Xeon).", "single points in r²SCAN, HSE06, DD-PBE0, HISS, with the search for lower states, in our DFT code (174 atoms): 137 s on one H100.", "single points in HSE06, with the search for lower states, in our DFT code (174 atoms): 43 s on one H100."]}